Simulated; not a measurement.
{"material": "amorphous SiO₂/largely crystalline HfO₂ with an oxide layer of 50% Gd and 50% Ge", "family": "dipole layers between amorphous silica and largely crystalline hafnia", "design": {"dopant": "Ge", "codopant": "Gd", "share": 50}, "added_cations_1e14_per_cm2": {"Gd": 3.63, "Ge": 3.63}, "method": "Learned potentials made this structure. NEP89 quenched the two films, and PET-MAD relaxed them, and then, with every mass set to 25 u, melted the middle of the stack at 5000 K, held it at 3200 K for 4.5 ps, cooled it to 1400 K in 9 ps and then to 100 K, and relaxed it. r²SCAN in VASP at 420 eV (PAW, Γ point, dipole correction) then relaxed it for up to 12 steps, towards 0.12 eV/Å. Atoms tagged 0 stayed where the potentials put them, and those tagged 2 moved as one body. A threshold shift is the vacuum step of a blank, which is the same stack with a layer of HfO₂, less this stack's. The learned potential is poor for open 4f shells, so it melted Y in place of Gd, and only the DFT relaxation tells the two apart. There Gd is trivalent, with its 4f electrons held in the core, so their levels are left out of the gap. Our DFT code has no PAW file of Eu, Gd or Yb with 4f in the core, so VASP calculated these cells. The undoped ones are our DFT code's.", "check_against_measurements": "This method missed its check: for six elements, differences between mean shifts were 0.32 V off, where 0.25 was allowed and predicting no change gives 0.44. That supports a large change's direction, and not its size. The other quantities are unchecked. Measured with Gd alone, in other stacks: about −0.35 V from a cap of unknown dose, though +0.11 V without the gate's silicon overlayer (Caraveo-Frescas et al., Applied Physics Letters, 2012). No measured shift was compared for Ge.", "limits": "There is no silicon channel, gate metal or fixed charge, and the layer was put at the interface by hand. The potentials have no explicit long-range electrostatics. PET-MAD's energies favour large dipoles more than r²SCAN's do, so it probably exaggerates differences between layers. The slab's free faces can set its gap. The melt's height is fixed by an assumed volume for each oxide, which the added thickness mostly repeats.", "note": "This is one small glass. Its step scatters from glass to glass by 0.6 to 1.2 V, depending on the layer, so only the mean of many is a prediction. A state's shares are of its weight inside VASP's PAW spheres, and another division would give other shares.", "zero_of_the_shifts": "The blank only adds HfO₂ to HfO₂, which should shift nothing, yet its vacuum step lies 0.26 ± 0.05 V from that of the stack with no layer, for an unknown cause. So the zero of these shifts is unsure by about that much, and those from the blank were mostly more negative than the measured ones.", "threshold_shift_of_all_cells_V": {"mean": -0.28, "standard_error": 0.069, "cells": 125, "mean_from_the_stack_with_no_layer": -0.024}, "r2SCAN": {"vacuum_step_hafnia_less_silica_eV": -1.036, "slab_gap_eV": 4.139, "highest_filled_state_shares": {"O": 0.95, "Si": 0.0, "Hf": 0.05, "Gd": 0.0, "Ge": 0.0}, "lowest_empty_state_shares": {"O": 0.31, "Si": 0.01, "Hf": 0.44, "Gd": 0.08, "Ge": 0.17}, "threshold_shift_V": -0.392, "largest_force_left_eV_per_angstrom": 0.12, "dopants": {"Gd": {"effective_coordination_number": 5.47, "oxygen_bond_angstrom": 2.32, "share_of_its_oxygens_on_Si": 0.5, "share_of_its_oxygens_on_Hf": 0.44}, "Ge": {"effective_coordination_number": 3.92, "oxygen_bond_angstrom": 1.754, "share_of_its_oxygens_on_Si": 0.2, "share_of_its_oxygens_on_Hf": 0.6}}, "Si_O_Si_bridges": 42, "oxygens_on_one_Si": 12, "O_O_bonds": 0}, "structure_from_the_learned_potentials": {"cell_angstrom": [10.5, 10.5, 29.0], "elements": "O Si Si Si O O O Si O O O Si Si O Si O Si Si Si O Si O O Si O O O Si Si O O O O O Si O O Si O O Si O O O O Si O O Si O O O O Si O Si O O O Si Si O O Si O O O O O O O O O O O O O O O Hf O O O Hf O O O Hf O O Hf O Hf O O O O Hf O O O Hf O O Hf O O Hf Hf Hf O O O Hf O Hf O O O O O Hf Hf Hf Hf O O O Hf Hf O O Hf O O O Hf Hf Hf O Hf O O O O Gd O Gd O Ge O Ge O O O Gd Ge O Ge O O O Gd O O O", "tags": "0011110000011011100100011010011000111010011111001101010011111000110111101221211111121212122121112112222112212112212122121212211112221222112122211111111111111111111111", "positions_angstrom": [[3.377, 3.662, 5.75], [4.443, 4.417, 6.734], [7.174, 6.588, 8.893], [4.796, 2.235, 14.689], [9.551, 8.282, 14.712], [9.833, 8.485, 11.606], [4.053, 10.207, 8.198], [3.452, 9.07, 7.196], [10.32, 10.194, 5.563], [0.429, 7.787, 6.846], [9.6, 4.135, 7.061], [3.378, 9.403, 12.006], [4.704, 0.361, 9.522], [0.727, 4.237, 5.106], [4.851, 3.995, 12.469], [3.978, 1.774, 9.575], [0.822, 7.992, 11.189], [1.226, 7.245, 8.195], [0.24, 4.218, 8.18], [1.43, 8.529, 16.329], [5.361, 7.169, 6.678], [0.87, 9.965, 8.018], [9.397, 2.346, 5.072], [8.329, 8.246, 11.1], [0.775, 1.272, 9.861], [4.699, 8.564, 6.291], [8.2, 1.962, 10.747], [9.644, 3.925, 5.474], [10.428, 0.563, 8.693], [1.866, 9.235, 11.487], [9.013, 0.006, 9.248], [4.219, 6.012, 6.611], [7.773, 5.666, 7.706], [6.551, 6.678, 5.686], [1.309, 2.37, 10.926], [4.642, 3.9, 10.873], [9.9, 3.76, 9.49], [0.819, 9.331, 6.518], [3.162, 2.251, 14.807], [2.749, 7.837, 8.033], [1.814, 3.294, 5.952], [8.207, 7.646, 9.571], [2.326, 1.743, 12.007], [0.278, 3.9, 17.735], [6.127, 5.001, 12.654], [3.003, 8.226, 16.573], [6.019, 4.172, 6.341], [0.948, 5.666, 8.291], [7.765, 0.469, 10.181], [6.322, 0.572, 9.435], [9.992, 1.498, 7.44], [7.652, 7.08, 12.045], [1.41, 1.772, 5.542], [3.723, 3.341, 9.678], [2.364, 9.515, 6.067], [7.235, 5.285, 6.196], [4.106, 8.14, 12.682], [2.158, 3.523, 10.146], [0.698, 7.798, 9.599], [9.196, 3.266, 10.88], [7.223, 5.559, 11.617], [4.112, 3.984, 8.258], [5.928, 7.349, 8.206], [10.37, 1.303, 5.858], [6.661, 5.635, 10.097], [3.59, 4.575, 13.246], [1.483, 3.366, 7.55], [7.59, 9.698, 11.199], [4.329, 10.06, 10.885], [8.447, 4.488, 11.609], [1.33, 6.732, 11.998], [8.346, 4.826, 5.08], [2.858, 1.147, 18.153], [3.456, 5.333, 22.11], [10.455, 0.082, 22.107], [8.694, 1.392, 20.132], [6.955, 7.861, 21.92], [5.735, 4.068, 20.248], [2.769, 4.447, 16.632], [3.51, 7.834, 19.81], [5.137, 6.737, 20.321], [1.519, 1.343, 20.375], [6.809, 4.71, 18.025], [10.456, 3.859, 23.496], [3.104, 7.212, 17.862], [8.704, 2.566, 23.867], [8.75, 3.885, 19.511], [1.705, 1.196, 22.39], [5.406, 0.88, 15.331], [5.205, 7.818, 23.875], [3.456, 3.858, 23.492], [6.907, 8.395, 15.67], [5.207, 1.195, 22.39], [8.749, 6.552, 20.267], [1.745, 6.619, 20.192], [1.557, 9.122, 19.435], [3.454, 2.607, 21.906], [8.7, 0.26, 18.296], [5.023, 2.626, 18.11], [1.709, 5.006, 23.926], [3.455, 0.08, 22.104], [8.705, 6.451, 22.407], [1.705, 2.565, 23.86], [9.2, 3.462, 15.541], [8.765, 4.225, 17.362], [8.706, 10.262, 23.924], [10.456, 5.335, 22.114], [6.862, 5.885, 19.722], [10.454, 9.115, 23.502], [10.499, 7.14, 16.024], [3.273, 10.33, 13.444], [5.206, 2.564, 23.862], [10.448, 2.611, 21.909], [4.808, 4.459, 17.017], [5.206, 5.005, 23.925], [10.394, 7.673, 19.727], [10.446, 7.862, 21.921], [8.703, 7.819, 23.882], [0.936, 5.76, 15.036], [6.954, 2.609, 21.907], [3.871, 4.931, 18.821], [8.705, 1.198, 22.392], [6.902, 2.525, 19.502], [5.208, 6.447, 22.403], [6.957, 3.858, 23.495], [4.049, 9.503, 16.717], [8.574, 6.183, 16.467], [0.284, 6.58, 18.02], [4.755, 0.392, 18.152], [3.456, 9.114, 23.499], [6.958, 5.334, 22.112], [1.707, 10.261, 23.921], [10.486, 2.772, 19.748], [5.204, 10.26, 23.921], [1.703, 7.819, 23.874], [8.707, 5.007, 23.928], [1.899, 5.253, 18.359], [3.921, 3.198, 19.91], [6.956, 9.113, 23.501], [1.789, 3.812, 19.789], [1.706, 6.448, 22.404], [6.956, 0.08, 22.107], [3.453, 7.858, 21.918], [8.713, 0.077, 16.256], [7.952, 2.35, 17.542], [7.691, 1.852, 15.307], [5.221, 2.507, 13.123], [2.7, 6.443, 13.562], [0.011, 2.888, 11.767], [8.286, 9.38, 15.008], [6.731, 0.42, 18.513], [1.583, 0.305, 18.972], [0.71, 1.534, 14.448], [5.578, 6.071, 16.126], [3.586, 7.628, 15.195], [5.052, 9.247, 14.593], [6.956, 6.924, 16.711], [6.812, 7.379, 18.36], [2.19, 1.238, 13.668], [0.116, 1.147, 18.326], [5.645, 3.349, 15.506], [7.414, 10.422, 13.969], [0.993, 3.478, 15.55], [4.309, 9.528, 19.447], [9.354, 9.004, 18.753], [5.141, 1.509, 20.252]]}, "structure_after_r2SCAN": {"cell_angstrom": [10.5, 10.5, 29.0], "elements": "O Si Si Si O O O Si O O O Si Si O Si O Si Si Si O Si O O Si O O O Si Si O O O O O Si O O Si O O Si O O O O Si O O Si O O O O Si O Si O O O Si Si O O Si O O O O O O O O O O O O O O O Hf O O O Hf O O O Hf O O Hf O Hf O O O O Hf O O O Hf O O Hf O O Hf Hf Hf O O O Hf O Hf O O O O O Hf Hf Hf Hf O O O Hf Hf O O Hf O O O Hf Hf Hf O Hf O O O O Gd O Gd O Ge O Ge O O O Gd Ge O Ge O O O Gd O O O", "tags": "0011110000011011100100011010011000111010011111001101010011111000110111101221211111121212122121112112222112212112212122121212211112221222112122211111111111111111111111", "positions_angstrom": [[3.377, 3.662, 5.75], [4.443, 4.417, 6.734], [7.187, 6.602, 8.894], [5.086, 2.023, 14.56], [9.996, 7.987, 14.824], [9.878, 8.502, 11.602], [4.053, 10.207, 8.198], [3.452, 9.07, 7.196], [10.32, 10.194, 5.563], [0.429, 7.787, 6.846], [9.6, 4.135, 7.061], [3.511, 9.248, 11.957], [4.744, 0.334, 9.511], [0.727, 4.237, 5.106], [4.93, 3.946, 12.438], [4.027, 1.749, 9.606], [0.86, 7.946, 11.207], [1.226, 7.245, 8.195], [0.24, 4.218, 8.18], [1.863, 8.251, 16.462], [5.361, 7.169, 6.678], [0.87, 9.965, 8.018], [9.397, 2.346, 5.072], [8.367, 8.269, 11.104], [0.779, 1.26, 9.864], [4.699, 8.564, 6.291], [8.234, 1.97, 10.757], [9.644, 3.925, 5.474], [10.428, 0.563, 8.693], [1.975, 9.131, 11.482], [9.021, 0.006, 9.251], [4.219, 6.012, 6.611], [7.773, 5.666, 7.706], [6.551, 6.678, 5.686], [1.357, 2.314, 10.953], [4.707, 3.9, 10.842], [9.916, 3.762, 9.495], [0.819, 9.331, 6.518], [3.453, 2.033, 14.742], [2.749, 7.837, 8.033], [1.814, 3.294, 5.952], [8.214, 7.672, 9.573], [2.372, 1.632, 12.003], [0.663, 3.581, 17.812], [6.139, 5.033, 12.648], [3.456, 7.951, 16.633], [6.019, 4.172, 6.341], [0.948, 5.666, 8.291], [7.786, 0.484, 10.187], [6.356, 0.573, 9.419], [9.992, 1.498, 7.44], [7.694, 7.102, 12.063], [1.41, 1.772, 5.542], [3.76, 3.318, 9.68], [2.364, 9.515, 6.067], [7.235, 5.285, 6.196], [4.246, 7.96, 12.583], [2.204, 3.474, 10.175], [0.714, 7.774, 9.614], [9.238, 3.273, 10.894], [7.262, 5.576, 11.631], [4.112, 3.984, 8.258], [5.928, 7.349, 8.206], [10.37, 1.303, 5.858], [6.702, 5.659, 10.112], [3.626, 4.406, 13.234], [1.483, 3.366, 7.55], [7.614, 9.716, 11.212], [4.422, 9.952, 10.831], [8.487, 4.5, 11.62], [1.327, 6.682, 12.039], [8.346, 4.826, 5.08], [3.26, 0.741, 18.214], [3.887, 5.005, 22.162], [10.885, -0.246, 22.159], [9.113, 1.05, 20.206], [7.385, 7.532, 21.972], [6.165, 3.739, 20.311], [3.167, 4.117, 16.725], [3.945, 7.444, 19.872], [5.572, 6.382, 20.389], [1.913, 1.002, 20.432], [7.207, 4.354, 18.091], [10.886, 3.531, 23.548], [3.562, 6.911, 17.906], [9.134, 2.237, 23.919], [9.15, 3.541, 19.597], [2.136, 0.868, 22.442], [5.726, 0.612, 14.987], [5.635, 7.49, 23.928], [3.887, 3.53, 23.545], [7.276, 8.038, 15.638], [5.638, 0.867, 22.442], [9.173, 6.228, 20.328], [2.178, 6.269, 20.263], [1.962, 8.767, 19.538], [3.884, 2.278, 21.958], [9.098, -0.09, 18.391], [5.406, 2.294, 18.194], [2.14, 4.677, 23.979], [3.886, -0.248, 22.156], [9.136, 6.123, 22.459], [2.135, 2.237, 23.913], [9.526, 3.189, 15.623], [9.155, 3.898, 17.442], [9.136, 9.934, 23.976], [10.887, 5.007, 22.166], [7.29, 5.56, 19.775], [10.885, 8.787, 23.554], [10.892, 6.895, 16.199], [3.473, 10.149, 13.387], [5.636, 2.236, 23.914], [10.878, 2.282, 21.961], [5.201, 4.105, 17.099], [5.636, 4.676, 23.978], [10.822, 7.336, 19.808], [10.877, 7.534, 21.973], [9.133, 7.491, 23.934], [1.271, 5.536, 15.168], [7.385, 2.28, 21.959], [4.276, 4.622, 18.895], [9.135, 0.87, 22.444], [7.329, 2.189, 19.578], [5.638, 6.119, 22.456], [7.387, 3.529, 23.547], [4.538, 9.207, 16.773], [8.982, 5.889, 16.583], [0.715, 6.242, 18.128], [5.152, 0.033, 18.322], [3.886, 8.785, 23.551], [7.388, 5.005, 22.164], [2.137, 9.932, 23.973], [10.901, 2.436, 19.814], [5.635, 9.932, 23.974], [2.133, 7.491, 23.926], [9.138, 4.678, 23.98], [2.311, 4.906, 18.431], [4.359, 2.905, 19.997], [7.386, 8.785, 23.554], [2.207, 3.461, 19.841], [2.136, 6.12, 22.456], [7.387, -0.248, 22.159], [3.884, 7.53, 21.971], [9.023, -0.296, 16.374], [8.372, 2.014, 17.638], [8.025, 1.522, 15.403], [5.408, 2.475, 13.017], [2.81, 6.33, 13.553], [0.06, 2.878, 11.771], [8.684, 9.044, 15.061], [7.132, 0.113, 18.599], [1.961, -0.056, 19.037], [0.959, 1.276, 14.507], [5.957, 5.712, 16.203], [3.948, 7.389, 15.194], [5.407, 8.96, 14.487], [7.333, 6.605, 16.735], [7.209, 7.029, 18.404], [2.404, 1.043, 13.646], [0.495, 0.802, 18.394], [5.93, 3.018, 15.527], [7.897, 10.116, 13.992], [1.363, 3.241, 15.589], [4.729, 9.147, 19.564], [9.793, 8.658, 18.807], [5.542, 1.186, 20.321]]}, "run_times": ["melt and quench of 2 cells with the learned potential PET-MAD, 64 runs (166 atoms): 2,104 to 4,694 s each on 4 vCPUs (AMD EPYC, Intel Xeon).", "r²SCAN relaxation in VASP, 128 runs (166 atoms): 551 to 18,823 s each on 16 vCPUs (AMD EPYC, Intel Xeon).", "HSE06 single point in VASP, 4 runs (166 atoms): 1,430 to 2,333 s each on 16 vCPUs (AMD EPYC, Intel Xeon)."]}